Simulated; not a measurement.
{"formula": "Rb2TiBr6", "space_group": "Fm-3m", "property": "effective masses", "method": {"name": "r²SCAN+rVV10 without spin–orbit coupling or phonons, as the bare bands' conductivity masses, averaged over each edge's carriers at 300 K", "program": "The DFT code and BoltzTraP2 26.3.1", "known_error": "In our tests against HSE06 with spin–orbit coupling, r²SCAN's mean masses were 8% off for the electrons of 12 semiconductors and 13% off for the holes of nine, which were mostly too light."}, "notes": ["The distance to the next band is the least at one k-point, among the states within 0.1 eV of the edge.", "Spin–orbit coupling splits a degenerate valence top, and in our tests on nine cubic crystals made the holes' density-of-states mass 1.8 times lighter.", "The remaining notes are on the crystal's structure and ground state.", "The gap of a halide in r²SCAN+rVV10 is typically 25 to 35% too narrow, by our tests."], "structure": {"cell": {"a": 10.394}, "sites": [["Rb", "8c", 0.25, 0.25, 0.25], ["Ti", "4a", 0, 0, 0], ["Br", "24e", 0.2416, 0, 0]], "relaxed_in": "r²SCAN+rVV10", "starting_structure": "a calculated one from the Materials Cloud three-dimensional crystals database, as copied in the data set Massive Atomic Diversity"}, "values": {"electron_mass_mₑ": 2.6, "electron_density_of_states_mass_mₑ": 7.7, "effective_density_of_conduction_states_at_300_K_per_cm3": 5.3e+20, "conduction_bottom_at": "X", "distance_to_the_next_conduction_band_eV": 0.0, "hole_mass_mₑ": 1.4, "hole_density_of_states_mass_mₑ": 5.6, "effective_density_of_valence_states_at_300_K_per_cm3": 3.4e+20, "valence_top_at": "Γ", "distance_to_the_next_valence_band_eV": 0.0}, "ground_state": {"method": "r²SCAN+rVV10", "program": "dft", "energy_above_hull_meV_per_atom": 0, "magnetic_order": "none"}, "notes_on_the_results": {"notes": ["Three bands meet at the valence top."]}, "run_times": {"this_property": ["r²SCAN+rVV10 single point with band energies, 2 runs (9 atoms, 3×3×3 k-mesh): 6 s (bands at 1 k-point) and 7 s (bands at 16 k-points) on 4 vCPUs (AMD EPYC).", "r²SCAN+rVV10 single point with band energies, 4 runs (9 atoms, 3×3×3 k-mesh): from 6 s (bands at 80 k-points) to 11 s (bands at 320 k-points) on 16 vCPUs (AMD EPYC), summing to 33 s.", "BoltzTraP2, band interpolation and Boltzmann transport (9 atoms, 9 bands, 233 irreducible k-points): 5 s on 4 vCPUs (AMD EPYC).", "Together these used 10 vCPU-minutes."]}}